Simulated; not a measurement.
{"formula": "C32H16I2N8Sn", "space_group": "P-1", "property": "orbital make-up of the electronic states", "method": {"name": "r²SCAN+rVV10, with Löwdin's projections of the states", "program": "our DFT code", "known_error": "In our tests on 61 crystals, our DFT code and VASP agreed within 0.05 eV on a centre and 1 point on a share nine times in ten, but another choice of orbitals often changes a share by 10 to 60% of itself, and typically moves a centre by 0.1 eV, or by 0.3 for an early metal's d and 0.7 for a metal's p."}, "notes": ["Our DFT code projects the states on free atoms' orbitals, made orthogonal by Löwdin's method, and our own script averages over energy, so counts and shares are approximate.", "A shell's centre is the mean energy of the middle 80% of its filled states, over all its element's atoms, and its marks are the means around their 10% and 90% points. Its count includes its share of the bonds, so a formally empty shell has one too.", "Energies are from the valence-band top, and states are counted down to −12 eV, or −17 for Sn 5s. A shell may have gaps between its marks, so its centre is a mean and needn't be a level. Weight in a distant band can pull a mark far out, and the centre too.", "The shares of the highest filled and the lowest empty state are means over any states that are degenerate with them. Those within 0.3 eV can differ, since a flatter band nearby can outweigh that state.", "The rest of the states lies in shells that aren't named, such as most elements' outer s, or in no orbital, as between the atoms.", "These states are calculated without spin–orbit coupling, which would split I 5p and Sn 5p."], "caution": "The crystal's structure or ground state is in some doubt; see the notes after the results.", "values": {"filled_shells": {"Sn 5s": {"electrons_per_atom": 0.9, "centre_eV": -9.27, "lower_mark_eV": -12.8, "upper_mark_eV": -5.6}, "Sn 5p": {"electrons_per_atom": 1.6, "centre_eV": -5.87, "lower_mark_eV": -11.6, "upper_mark_eV": -2.6}, "C 2p": {"electrons_per_atom": 2.7, "centre_eV": -5.44, "lower_mark_eV": -10.2, "upper_mark_eV": -1.6}, "N 2p": {"electrons_per_atom": 3.5, "centre_eV": -4.91, "lower_mark_eV": -10.1, "upper_mark_eV": -1.6}, "H 1s": {"electrons_per_atom": 0.7, "centre_eV": -6.16, "lower_mark_eV": -10.2, "upper_mark_eV": -3.6}, "I 5p": {"electrons_per_atom": 5.4, "centre_eV": -1.04, "lower_mark_eV": -2.5, "upper_mark_eV": -0.5}}, "shares_within_0.3_eV_of_the_valence_band_top_percent": {"C 2p": 97, "N 2p": 1, "I 5p": 1, "the rest": 1}, "shares_within_0.3_eV_of_the_conduction_band_bottom_percent": {"C 2p": 71, "N 2p": 26, "I 5p": 1, "the rest": 2}, "shares_of_the_highest_filled_state_percent": {"C 2p": 97, "N 2p": 1, "the rest": 1}, "shares_of_the_lowest_empty_state_percent": {"C 2p": 71, "N 2p": 26, "I 5p": 1, "the rest": 2}}, "structure": {"cell": {"a": 7.532, "b": 8.403, "c": 11.694, "alpha": 73.26, "beta": 75.07, "gamma": 85.9}, "sites": [["Sn", "1a", 0, 0, 0], ["C", "2i", -0.003, 0.2291, 0.16], ["C", "2i", 0.0253, 0.6645, 0.6494], ["C", "2i", 0.0645, 0.7703, 0.7118], ["C", "2i", 0.1011, 0.7036, 0.5229], ["C", "2i", 0.18, 0.9102, 0.649], ["C", "2i", 0.1902, 0.9951, 0.7389], ["C", "2i", 0.1941, 0.325, 0.9597], ["C", "2i", 0.2153, 0.8426, 0.4605], ["C", "2i", 0.257, 0.9469, 0.5229], ["C", "2i", 0.2718, 0.2294, 0.7898], ["C", "2i", 0.3239, 0.4427, 0.8651], ["C", "2i", 0.3705, 0.3837, 0.7597], ["C", "2i", 0.4047, 0.5859, 0.8656], ["C", "2i", 0.4246, 0.3888, 0.3461], ["C", "2i", 0.4973, 0.4664, 0.6539], ["C", "2i", 0.4697, 0.3303, 0.2414], ["N", "2i", 0.0874, 0.9039, 0.8507], ["N", "2i", 0.1175, 0.3344, 0.0731], ["N", "2i", 0.1708, 0.2016, 0.9092], ["N", "2i", 0.2777, 0.1376, 0.7135], ["H", "2i", 0.0621, 0.4436, 0.3014], ["H", "2i", 0.0726, 0.626, 0.4698], ["H", "2i", 0.2717, 0.8679, 0.3619], ["H", "2i", 0.3471, 0.053, 0.4754], ["H", "2i", 0.325, 0.322, 0.4281], ["H", "2i", 0.3715, 0.6301, 0.9471], ["H", "2i", 0.4036, 0.2188, 0.2428], ["H", "2i", 0.4638, 0.5837, 0.4245], ["I", "2i", 0.275, 0.8301, 0.1163]], "relaxed_in": "r²SCAN+rVV10", "starting_structure": "a measured one from the Crystallography Open Database"}, "ground_state": {"method": "r²SCAN+rVV10", "program": "our DFT code", "energy_above_hull_meV_per_atom": 216, "magnetic_order": "none"}, "notes_on_the_results": {"notes": ["What a shell has below the lowest energy that is counted, as in the 2s bands of N, O and F, is left out, so its count can be short. That limit may run through a band here, so the marks and centres of Sn 5p, C 2p, N 2p and H 1s may depend on it.", "The remaining notes are on the crystal's structure and ground state.", "In our tests on crystals of molecules, so narrow a gap in r²SCAN+rVV10 was typically 25 to 40% narrower than HSE06's, which may itself be too narrow."]}, "run_times": {"this_property": ["Our DFT code, r²SCAN+rVV10 single point with density of states (59 atoms, 36 k-points, 280-point k-mesh for the density of states): 5.7 min on 16 vCPUs (Intel Xeon)."]}}